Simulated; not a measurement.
{"property": "local vibrational modes of a defect", "host": "bulk hexagonal BN", "formula": "BN", "defect": "C on a site of N paired with an interstitial H", "symbol": "C_N–H_i", "charge": "0", "space_group_of_the_host": "P6_3/mmc", "series": ["Local modes of an interstitial H paired with another defect, in bulk hexagonal BN", "Local modes of C_N–H_i in bulk hexagonal BN, by charge", "Local modes of C_N–H_i(0) across hosts"], "method": "Every value is calculated by DFT, and not measured, in the plane-wave PAW program VASP 6.6.1, and is in the meta-GGA r²SCAN unless it's under another method's name. The cell has 96 sites, on the measured lattice (Wyckoff, Crystal Structures, volume 1, 1963), with one mean-value k-point, a cutoff of 500 eV and the PAW files B_GW, C_GW_new, H_GW and N_GW_new. Each run began with a rough one in PBEsol. The form and spin that it starts from were the lowest at this charge in HSE06, in a search of many sites, shapes and spins in our DFT code, on an earlier build, in which this charge is stable for some Fermi levels. That leaves out states whose carrier spreads into the host's bands. Such a search misses a lower form in about 4% of cases. r²SCAN relaxed that start, and moved each light atom (H#2 and C#1) by ±0.02 Å along three axes. The other force constants began as the perfect supercell's in r²SCAN, with guessed springs for new bonds. Those that a local mode needs were then calculated, by further moves along it, until at least 95% of it lay along calculated moves. That analysis is by our own code. To compare methods, the screened hybrid HSE06 and the GGAs PBEsol and RPBE were each set to relax the defect in that cell, and to move it there along the highest of those modes, up to three (only the highest of a degenerate set), allowing for a small change in their shape. All keep that one lattice. Each method's own would change its values. A stretch's anharmonic levels solve Schrödinger's equation on r²SCAN's curve along that mode alone. That leaves out its coupling to bends, rotation and the neighbours' own motion, which matters most for H between two atoms or in a strong hydrogen bond. There is no dispersion term, spin–orbit coupling, temperature or zero-point expansion of the lattice.", "lab_check": "For modes of H, r²SCAN passed a check against 43 measured lines, mostly stretches, in Si, Ge, III–V and II–VI compounds and oxides. Taking the anharmonic fundamental where one is given, it was 3.3% off on average and 12% at worst, and its changes between defects in one host were 15% off, with the right sign in all 61 that were over 3%. Ten of those stretches have only a harmonic value, which was 5% too high on average. With the same anharmonic shifts, HSE06 was about 4% off (mostly too high), PBEsol 6% (mostly too low) and RPBE 3%. For modes of heavier atoms, r²SCAN passed a check against 45 measured lines in semiconductors, with none in an oxide. It found no mode for one. Its harmonic values of the rest were 2.0% off on average and 9% at worst, and its changes between defects in one host were 8% off, with the right sign in 269 of the 270 that were over 3%. HSE06 was about 2% off, and PBEsol and RPBE 3 to 4% too low. Over both H and heavier atoms, 45 isotope shifts were 4.6% off. Most of the measured lines were read in abstracts, reviews and tables, and no mode in a gap of the host's bands was among them.", "known_error": "In 95 defects in oxides, nitrides and other crystals with wide gaps, a cell of about twice this size changed local modes by 0.5% on average and 2.6% at most, but for one that relaxed otherwise. A 2×2×2 k-mesh changed those of about 120 defects by 0.2% on average and 3% at most. Harder PAW files at 950 eV changed 115 defects' modes by 0.5% on average and 7% at most. Moving every atom changed three defects' by at most 0.2%. A mode near a band's edge can count as local in one cell and not in another, and one can be missed if it's weakly localised, above all in a gap, or if it lies mostly on a displaced neighbour. Under 1,000 cm⁻¹ HSE06's values, which come from its forces, are now and then rough. ", "definitions": "A local mode here lies outside the perfect crystal's phonon bands (over 1% above their top, or in a gap and 2.5% clear of them), and has at least 30% of its kinetic energy on the light atoms and their neighbours. The defect's other atoms may have modes of their own, which are given apart, and only where they were calculated and lie over 2% above the bands. The point group is that of the atoms within about 3 Å of the defect, to 0.05 Å. Modes that it makes degenerate are given as one, at their mean, since the cell's shape and its k-points can split them, and can lower the point group too. Wavenumbers are harmonic unless they're called anharmonic, and are for each element's commonest isotope. Whether a mode shows in infrared absorption or Raman scattering isn't calculated. A light atom's force constants and own wavenumbers are with every other atom held, along its three principal axes, and aren't lines of a spectrum. Its quartiles are those of the wavenumbers among which its kinetic energy along that axis is shared once all atoms move. Inside the host's bands these are rough, since they rest mostly on the perfect crystal's force constants, and are no sharp lines. A small v is a vacancy.", "structure_in_r²SCAN": {"shape": "One C lies on a 3-fold site of N, with 1 H at 1.11 Å and 3 B at 1.52 Å. One H lies between the sites, with 1 C at 1.11 Å and 4 B at 2.01 to 2.13 Å. Those two atoms are 1.11 Å apart.", "point_group": "C3v", "atoms_Å": {"C#1": "0.000 0.000 0.000", "H#2": "-0.002 -0.001 -1.108", "B#3": "1.304 -0.754 0.220", "B#4": "-1.305 -0.753 0.223", "B#5": "-0.001 1.507 0.221"}, "largest_force_left_eV/Å": 0.009}, "electrons_in_r²SCAN": {"net_spin_μB": 0, "least_gap_within_one_spin_at_the_k_point_eV": 5.08, "energies_of_other_net_spins_above_it_unrelaxed_eV": {"2 μB": 5.02}}, "top_of_the_host's_phonon_bands_in_r²SCAN": "1541 cm⁻¹, from the force constants of a perfect cell of 168 sites. Those lack the long-range field of the longest longitudinal optical waves, which may lie higher, or in a gap. Without that field a gap among the optical bands can also close, and a mode in it then isn't listed.", "local_modes": [{"r²SCAN_wavenumber_cm⁻¹": 2965, "degeneracy": 1, "lies": "92% above the host's phonon bands", "motion": "It mainly stretches C#1–H#2.", "shares_of_its_kinetic_energy": {"H#2": 0.94, "C#1": 0.06}, "moves_for_a_longest_of_1": {"C#1": "0.00 0.00 0.08", "H#2": "0.00 0.00 -1.00"}, "changes_of_bonds_with_those_moves": {"C#1–H#2": 1.08}, "direction_of_H#2's_move": "0° from the c axis", "isotopes_in_r²SCAN": [{"change": "D in place of H at H#2", "wavenumber_cm⁻¹": 2165, "shift_cm⁻¹": -800.3, "ratio_of_H's_to_D's": 1.37}, {"change": "¹³C in place of ¹²C at C#1", "wavenumber_cm⁻¹": 2958, "shift_cm⁻¹": -7.3}], "anharmonic_in_r²SCAN": {"fundamental_cm⁻¹": 2844, "change_from_the_harmonic_%": -4.1, "first_overtone_cm⁻¹": 5568, "fundamental_with_D_cm⁻¹": 2100, "ratio_of_H's_to_D's": 1.354, "change_in_C#1–H#2_in_Å_and_energy_in_eV": ["-0.281 2.134", "-0.141 0.391", "0.000 0.000", "0.141 0.230", "0.281 0.722", "0.422 1.297"]}, "by_method_cm⁻¹": {"r²SCAN": 2965, "HSE06": 2989, "PBEsol": 2854, "RPBE": 2928}, "methods'_range_as_%_of_their_mean": 4.6}], "light_atoms_in_r²SCAN": [{"atom": "H#2", "neighbours_Å": {"C#1": 1.108}, "principal_axes": [{"axis": "0.00 0.00 1.00", "force_constant_eV/Å²": 30.6, "own_wavenumber_cm⁻¹": 2871, "quartiles_cm⁻¹": [2960, 2960, 2960]}, {"axis": "0.77 0.63 0.00", "force_constant_eV/Å²": 2.04, "own_wavenumber_cm⁻¹": 742, "quartiles_cm⁻¹": [500, 870, 870]}, {"axis": "-0.63 0.77 0.00", "force_constant_eV/Å²": 2.02, "own_wavenumber_cm⁻¹": 739, "quartiles_cm⁻¹": [500, 870, 870]}], "harmonic_zero_point_energy_saved_by_D_meV": 76}, {"atom": "C#1", "neighbours_Å": {"H#2": 1.108, "B#3": 1.522, "B#4": 1.523, "B#5": 1.523}, "principal_axes": [{"axis": "-0.89 0.46 0.00", "force_constant_eV/Å²": 51.4, "own_wavenumber_cm⁻¹": 1079, "quartiles_cm⁻¹": [670, 1080, 1320]}, {"axis": "0.46 0.89 0.00", "force_constant_eV/Å²": 51.3, "own_wavenumber_cm⁻¹": 1078, "quartiles_cm⁻¹": [650, 1090, 1320]}, {"axis": "0.00 0.00 1.00", "force_constant_eV/Å²": 34.5, "own_wavenumber_cm⁻¹": 885, "quartiles_cm⁻¹": [270, 320, 750]}]}], "bonds_by_method_Å": {"C#1–H#2": {"r²SCAN": 1.108, "HSE06": 1.107, "PBEsol": 1.122, "RPBE": 1.111}}, "host_crystal": {"primitive_cell_Å": ["2.5040 0.0000 0.0000", "-1.2520 2.1685 0.0000", "0.0000 0.0000 6.6610"], "supercell_matrices": {"96 sites": [[3, 0, 1], [-3, 0, 1], [-2, -4, -1]]}}, "run_times": ["r²SCAN relaxation, force constants and local modes, in VASP, in the small cell (97 atoms): 1,792 s on 16 vCPUs (AMD EPYC).", "HSE06 relaxation and displacements, in VASP, in the small cell (97 atoms): 992 s on 16 vCPUs (AMD EPYC).", "PBEsol relaxation and displacements, in VASP, in the small cell (97 atoms): 143 s on 16 vCPUs (Intel Xeon).", "RPBE relaxation and displacements, in VASP, in the small cell (97 atoms): 131 s on 16 vCPUs (AMD EPYC).", "r²SCAN single point at another spin, in VASP, in the small cell (97 atoms): 114 s on 16 vCPUs (AMD EPYC)."]}